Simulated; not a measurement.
{"formula": "Bi2O2Se", "space_group": "I4/mmm", "property": "relaxed structure and ground state", "method": {"name": "r²SCAN0", "program": "dft", "in_general": "The crystal is relaxed with density functional theory in a plane-wave PAW code, using r²SCAN0, a hybrid of r²SCAN with a quarter of exact exchange, with spin. DFT starts from a learned potential's guess (PET-MAD or PET-OMat) where that lies near the starting structure, and from the starting structure too where the guess goes far. A few collinear magnetic orders are tried wherever a moment survives, and the relaxation keeps the starting symmetry unless such an order lowers it. All this is at 0 K, for perfectly ordered crystals, without zero-point energy, spin–orbit coupling, a Hubbard U or long-range dispersion forces. Here r²SCAN relaxes each crystal first and searches its magnetic orders. r²SCAN0 then relaxes it again on a coarser k-mesh, and its energy is corrected to the usual mesh by the change that r²SCAN shows between the two. In HSE06, where we tested it, that leaves an error of about 2 meV per atom in an insulator, and up to 20 in a metal. Where both functionals give a crystal no moments and a gap of over 0.15 eV, and r²SCAN shows that the coarser mesh displaces its structure, that is corrected in the same way.", "caveats": ["Here k is in the reciprocal axes of the conventional cell. r²SCAN0 is meant for wide gaps. In our tests, those that it put under 5 eV were 0.8 eV too wide on average.", "Spin–orbit coupling, which is left out, may narrow this gap. In our tests on 266 insulators with bismuth, pooled over methods from PBE and r²SCAN to hybrids and G₀W₀, it took 0.45 eV off the gap in the median, and up to 1.7."]}, "structure": {"cell": {"a": 3.862, "c": 12.197}, "sites": [["Bi", "4e", 0, 0, 0.352], ["O", "4d", 0, 0.5, 0.25], ["Se", "2a", 0, 0, 0]], "relaxed_in": "r²SCAN0", "starting_structure": "a calculated one from the Materials Project", "before_relaxation": {"space_group": "I4/mmm", "cell": {"a": 3.891, "c": 12.249}, "sites": [["Bi", "4e", 0, 0, 0.3527], ["O", "4d", 0, 0.5, 0.25], ["Se", "2a", 0, 0, 0]]}}, "values": {"volume_Å3_per_atom": 18.19, "density_g_per_cm3": 9.66, "formation_energy_eV_per_atom": -0.963, "band_gap_eV": 2.06, "least_direct_gap_eV": 3.14, "magnetic_order": "none"}, "notes_on_the_results": {"notes": ["Relaxed Bi₂O₂Se: space group I4/mmm, 5 atoms in the primitive cell, 18.19 Å³ per atom, 9.66 g/cm³", "Neighbours: Bi has 4 O at 2.30 Å and 4 Se at 3.27 Å. O has 4 Bi at 2.30 Å. Se has 8 Bi at 3.27 Å. The shortest Bi–Bi distance is 3.61 Å.", "Formation energy: −0.963 eV per atom, from rhombohedral Bi (space group R-3m), O₂ molecules and trigonal Se (space group P3_121).", "Magnetism: no moments.", "r²SCAN had relaxed the crystal to 18.62 Å³ per atom.", "Band gap (r²SCAN0): 2.06 eV, indirect, from the zone-boundary point k = (0.5, 0, 0.5) to Γ. The least direct gap is 3.14 eV, at Γ. Spin–orbit coupling, which is left out, may narrow this gap. In our tests on 266 insulators with bismuth, pooled over methods from PBE and r²SCAN to hybrids and G₀W₀, it took 0.45 eV off the gap in the median, and up to 1.7. On this structure r²SCAN's gap is 0.90 eV, and its least direct gap is 1.88 eV. Here k is in the reciprocal axes of the conventional cell. r²SCAN0 is meant for wide gaps. In our tests, those that it put under 5 eV were 0.8 eV too wide on average."]}, "run_times": {"this_calculation": ["r²SCAN single point, 3 runs (5 atoms): from 5 s (100 k-points, spin-polarised) to 12 s (512 k-points) on 4 vCPUs, summing to 23 s.", "r²SCAN relaxation, 2 runs (5 atoms): 10 s (243 k-points, 5 steps) and 12 s (400 k-points, 2 steps) on 4 vCPUs.", "r²SCAN0 relaxation (5 atoms, 147 k-points, 6 steps): 83 s on 16 vCPUs (AMD EPYC).", "r²SCAN single point with band energies, 2 runs (5 atoms, 243 k-points): 3 s (bands at 19 k-points) and 5 s (bands at 128 k-points) on 4 vCPUs (AMD EPYC).", "r²SCAN0 single point (5 atoms, 147 k-points): 20 s on 16 vCPUs (AMD EPYC).", "r²SCAN0 single point with band energies (5 atoms, 147 k-points, bands at 4 k-points): 77 s on 16 vCPUs (AMD EPYC).", "Together these used 52 vCPU-minutes."]}}